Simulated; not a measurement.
{"material": "Pm-3m MgAu(110) on Cmcm ZrSi₂(021)", "family": "joints between two conductors", "design": {"substrate": "ZrSi2", "film": "MgAu", "fit": 1}, "method": "One abrupt interface between two stoichiometric slabs in vacuum, at 0 K, with the film strained to the substrate. Indices are on the axes of each space group's standard setting. Each crystal was relaxed beforehand in r²SCAN+rVV10 in VASP. The learned potential PET-MAD ranked its faces and endings, and with D3 chose the arrangement, and but for magnetic metals and some other magnets set the film's thinning and inner displacements and each slab's far face, which DFT holds as they are. r²SCAN+rVV10 in our DFT code (PAW, 480 eV, dipole correction) relaxed up to 6 Å on each side of the interface, and the same atoms of each slab alone, for up to three pairs of endings. The values are those of the pair with the highest work of separation less the cost of its two cuts, which is the potential's less what the bare slabs gain in DFT.", "check_against_measurements": {"summary": "The works were compared with published values for 30 pairs. The 6 pairs of solid elements, whose values rest on estimated surface energies, were 0.27 J/m² off (root mean square), but the 24 of a metal on a carbide, nitride or boride, mostly measured as liquid drops and then raised by 28% (the median by which the solid metals' calculated surface energies exceed their liquids' measured surface tensions), were 1.3 J/m² too high on average, and their differences hardly beat predicting none (1.15 against 1.26 J/m²). The work functions of 41 faces, nearly all of elements, were 0.31 eV off, and 0.11 eV too low on average. Works between other compounds, and the distance, are unchecked. About a fifth of the library was added after this comparison: most of its magnets, ordered alloys and semimetals, every crystal of over 24 atoms, and those with Pr, Nd or a noble gas.", "properties": {"work of separation": {"bar": "missed, with an error in a change of 1.18 J/m², against a bar of 0.45 and 1.44 for predicting no change", "least_change_taken_as_resolved": "1.45 J/m²"}, "contact potential": {"bar": "missed, with an error in a change of 0.41 eV, against a bar of 0.30 and 0.82 for predicting no change", "least_change_taken_as_resolved": "0.45 eV"}}}, "warnings": ["Nothing tests how far the two crystals would react in time, or whether this interface could be grown. Other faces, endings or oxygen contents can give very different values."], "substrate": {"formula": "ZrSi2", "space_group": "Cmcm", "lattice_lengths_A": [3.682, 14.811, 3.664], "face": "(021)", "cells_in_the_ending": 1, "outer_planes_before_relaxing": "Si, Si at 0.3 Å, Zr₂ at 1.2 Å, Si at 2.0 Å", "on_the_relaxed_bare_face": "each element's outermost atom lies at a depth of 0.0 Å for Si and 1.1 Å for Zr", "bare_work_function_eV": 4.88}, "film": {"formula": "MgAu", "space_group": "Pm-3m", "lattice_lengths_A": [3.253, 3.253, 3.253], "face": "(110)", "cells_in_the_ending": 1, "outer_planes_before_relaxing": "MgAu, MgAu at 2.3 Å", "on_the_relaxed_bare_face": "each element's outermost atom lies at a depth of 0.0 Å for Mg and 0.1 Å for Au", "note": "The lattice lengths are the unstrained crystal's, and the bare levels the strained film's.", "bare_work_function_eV": 4.18}, "fit": "6 cells of MgAu(110) on 3 of ZrSi₂(021), with [001] along [31-2], in 91.3 Å² and 132 atoms; the film is strained by +3.7% and −2.0% in the plane and −0.7% along its normal", "values": {"work_of_separation_J_per_m2": 1.92, "shortest_distance_across_A": 2.44, "contact_potential_eV": -0.7}, "standard_errors": {}, "definitions": {"work_of_separation_J_per_m2": "The energy to part the interface into two relaxed slabs, with the film still strained.", "shortest_distance_across_A": "The shortest distance between an atom of the substrate and one of the film.", "contact_potential_eV": "The film's work function less the substrate's, on the bare faces that join."}, "search": ["the learned potential PET-MAD, with D3's dispersion, relaxed 32 placings, and has a work of separation of 2.25 J/m² for this one", "ZrSi₂ ends, before relaxing and in one cell of its face, in Si, Si at 0.3 Å, Zr₂ at 1.2 Å, Si at 2.0 Å", "MgAu ends, before relaxing and in one cell of its face, in MgAu, MgAu at 2.3 Å"], "other_endings": [], "bonding": "shortest distance across 2.44 Å (Au–Si, the film's atom first); contacts within 1.17 times their covalent radii and 0.7 Å of both atoms' shortest: Au–Si 7.7 per nm² at 2.44–2.68 Å, Mg–Si 8.8 per nm² at 2.54–2.94 Å, Au–Zr 2.2 per nm² at 3.05–3.06 Å, Mg–Zr 2.2 per nm² at 3.16–3.18 Å", "structure": {"cell_A": [[5.523, 8.262, 0.0], [-5.523, 8.262, 0.0], [0.0, 0.0, 38.4]], "symbols": "Si Si Zr Zr Si Si Si Si Zr Zr Si Si Si Si Zr Zr Si Si Si Si Zr Zr Si Si Si Si Zr Zr Si Si Si Si Zr Zr Si Si Si Si Zr Zr Si Si Si Si Zr Zr Si Si Si Si Zr Zr Si Si Si Si Zr Zr Si Si Si Si Zr Zr Si Si Si Si Zr Zr Si Si Mg Au Mg Au Mg Au Mg Au Mg Au Mg Au Mg Au Mg Au Mg Au Mg Au Mg Au Mg Au Mg Au Mg Au Mg Au Mg Au Mg Au Mg Au Mg Au Mg Au Mg Au Mg Au Mg Au Mg Au Mg Au Mg Au Mg Au Mg Au Mg Au Mg Au", "substrate_atoms": 72, "positions_from_the_learned_potential_A": [[0.0, 13.19, 7.63], [0.0, 9.34, 8.1], [-3.68, 6.7, 8.7], [1.84, 11.4, 8.86], [1.84, 8.65, 9.57], [0.0, 13.38, 9.95], [-0.0, 11.18, 10.88], [-3.68, 7.77, 11.3], [1.84, 13.32, 11.97], [1.84, 9.7, 12.23], [0.0, 15.24, 12.9], [0.0, 11.8, 13.24], [-0.0, 9.6, 14.2], [-3.68, 6.16, 14.54], [1.83, 11.71, 15.25], [0.0, 16.35, 15.48], [0.01, 13.64, 16.19], [0.0, 10.16, 16.54], [-3.7, 7.96, 17.52], [1.83, 12.8, 17.93], [1.81, 10.05, 18.55], [-0.07, 14.73, 18.81], [-0.07, 11.99, 19.32], [0.0, 8.21, 19.75], [1.84, 4.93, 7.63], [-3.68, 9.34, 8.1], [3.68, 6.7, 8.7], [-1.84, 11.4, 8.86], [-1.84, 8.65, 9.57], [1.84, 5.12, 9.95], [1.84, 2.92, 10.88], [3.68, 7.77, 11.3], [-1.84, 13.32, 11.97], [-1.84, 9.7, 12.23], [1.84, 6.97, 12.9], [1.84, 3.53, 13.24], [-3.68, 9.6, 14.2], [3.68, 6.16, 14.54], [-1.83, 11.7, 15.23], [1.84, 8.08, 15.48], [1.84, 5.37, 16.16], [-3.65, 10.16, 16.51], [3.67, 7.98, 17.45], [-1.85, 12.78, 17.84], [-1.82, 9.97, 18.5], [1.89, 6.45, 18.76], [1.84, 3.71, 19.25], [-3.74, 8.4, 19.87], [-1.84, 4.93, 7.63], [3.68, 9.34, 8.1], [0.0, 6.7, 8.7], [-0.0, 3.14, 8.86], [0.0, 0.39, 9.57], [-1.84, 5.12, 9.95], [-1.84, 2.92, 10.88], [0.0, 7.77, 11.3], [0.0, 5.05, 11.97], [-0.0, 1.44, 12.23], [-1.84, 6.97, 12.9], [-1.84, 3.53, 13.24], [3.68, 9.6, 14.2], [-0.0, 6.16, 14.54], [0.0, 3.43, 15.23], [-1.85, 8.08, 15.49], [-1.84, 5.37, 16.17], [3.65, 10.19, 16.53], [0.01, 7.92, 17.45], [0.01, 4.55, 17.81], [0.02, 1.77, 18.38], [-1.86, 6.43, 18.74], [-1.7, 3.7, 19.37], [3.7, 8.5, 19.73], [3.64, 7.31, 30.77], [-0.96, 12.82, 30.6], [-0.04, 14.2, 28.43], [2.72, 5.93, 28.43], [3.64, 7.31, 26.16], [-0.96, 12.82, 26.16], [-0.02, 14.14, 23.95], [2.73, 5.85, 23.98], [3.78, 7.12, 21.85], [-0.83, 12.85, 21.58], [1.8, 4.56, 30.77], [-2.8, 10.06, 30.6], [-1.88, 11.44, 28.43], [0.88, 3.18, 28.43], [1.8, 4.56, 26.16], [-2.8, 10.06, 26.16], [-1.87, 11.4, 23.83], [0.89, 3.09, 23.78], [1.78, 4.69, 21.7], [-2.94, 10.36, 21.34], [-0.04, 10.07, 30.77], [0.88, 7.31, 30.6], [1.8, 8.69, 28.43], [-0.96, 8.69, 28.43], [-0.04, 10.06, 26.16], [0.88, 7.31, 26.16], [1.86, 8.66, 23.96], [-0.87, 8.72, 23.94], [-0.13, 10.16, 21.55], [0.96, 7.23, 21.79], [-0.04, 1.8, 30.77], [-4.64, 7.31, 30.6], [-3.72, 8.69, 28.43], [4.56, 8.69, 28.43], [-0.04, 1.8, 26.16], [-4.64, 7.31, 26.16], [-3.69, 8.68, 23.8], [4.63, 8.84, 23.84], [-0.16, 1.95, 21.47], [-4.46, 6.85, 21.64], [-1.88, 7.31, 30.77], [-0.96, 4.56, 30.6], [-0.04, 5.93, 28.43], [-2.8, 5.93, 28.43], [-1.88, 7.31, 26.16], [-0.96, 4.56, 26.16], [-0.06, 5.9, 23.94], [-2.82, 5.87, 23.82], [-1.83, 7.53, 21.71], [-1.05, 4.87, 21.52], [1.8, 12.82, 30.77], [2.72, 10.06, 30.6], [-1.88, 3.18, 28.43], [0.88, 11.44, 28.43], [1.8, 12.82, 26.16], [2.72, 10.06, 26.16], [-1.86, 3.22, 23.83], [0.93, 11.39, 23.82], [1.88, 12.53, 21.33], [2.64, 9.87, 21.65]], "relaxed_positions_A": [[0.0, 13.19, 7.63], [0.0, 9.34, 8.1], [-3.68, 6.7, 8.7], [1.84, 11.4, 8.86], [1.84, 8.65, 9.57], [0.0, 13.38, 9.95], [-0.0, 11.18, 10.88], [-3.68, 7.77, 11.3], [1.84, 13.32, 11.97], [1.84, 9.7, 12.23], [0.0, 15.24, 12.9], [0.0, 11.8, 13.24], [0.0, 9.6, 14.2], [-3.68, 6.16, 14.54], [1.83, 11.7, 15.24], [0.0, 16.35, 15.5], [0.01, 13.64, 16.2], [0.0, 10.15, 16.54], [-3.69, 7.99, 17.56], [1.84, 12.79, 17.96], [1.82, 10.04, 18.53], [-0.07, 14.74, 18.81], [-0.04, 11.98, 19.33], [0.01, 8.26, 19.76], [1.84, 4.93, 7.63], [-3.68, 9.34, 8.1], [3.68, 6.7, 8.7], [-1.84, 11.4, 8.86], [-1.84, 8.65, 9.57], [1.84, 5.12, 9.95], [1.84, 2.92, 10.88], [3.68, 7.77, 11.3], [-1.84, 13.32, 11.97], [-1.84, 9.7, 12.23], [1.84, 6.97, 12.9], [1.84, 3.53, 13.24], [-3.68, 9.6, 14.2], [3.68, 6.16, 14.54], [-1.83, 11.69, 15.22], [1.84, 8.08, 15.49], [1.85, 5.36, 16.18], [-3.65, 10.16, 16.52], [3.67, 8.01, 17.48], [-1.83, 12.77, 17.87], [-1.81, 9.97, 18.52], [1.89, 6.46, 18.78], [1.86, 3.72, 19.29], [-3.76, 8.44, 19.91], [-1.84, 4.93, 7.63], [3.68, 9.34, 8.1], [0.0, 6.7, 8.7], [-0.0, 3.14, 8.86], [0.0, 0.39, 9.57], [-1.84, 5.12, 9.95], [-1.84, 2.92, 10.88], [0.0, 7.77, 11.3], [0.0, 5.05, 11.97], [-0.0, 1.44, 12.23], [-1.84, 6.97, 12.9], [-1.84, 3.53, 13.24], [3.68, 9.6, 14.2], [0.0, 6.16, 14.54], [0.0, 3.43, 15.23], [-1.84, 8.08, 15.5], [-1.84, 5.37, 16.17], [3.66, 10.18, 16.52], [0.02, 7.94, 17.46], [0.02, 4.54, 17.84], [0.02, 1.78, 18.41], [-1.84, 6.44, 18.73], [-1.73, 3.71, 19.37], [3.71, 8.53, 19.76], [3.64, 7.29, 30.82], [-0.96, 12.8, 30.65], [-0.04, 14.18, 28.48], [2.72, 5.91, 28.48], [3.64, 7.29, 26.21], [-0.96, 12.8, 26.21], [-0.03, 14.13, 23.97], [2.7, 5.89, 24.04], [3.75, 7.1, 21.86], [-0.86, 12.82, 21.56], [1.8, 4.54, 30.82], [-2.8, 10.04, 30.65], [-1.88, 11.42, 28.48], [0.88, 3.16, 28.48], [1.8, 4.53, 26.21], [-2.8, 10.04, 26.21], [-1.89, 11.42, 23.86], [0.88, 3.11, 23.86], [1.77, 4.7, 21.75], [-2.94, 10.4, 21.33], [-0.04, 10.05, 30.82], [0.88, 7.29, 30.65], [1.8, 8.67, 28.48], [-0.96, 8.66, 28.48], [-0.04, 10.04, 26.21], [0.88, 7.29, 26.21], [1.82, 8.65, 23.98], [-0.92, 8.68, 23.99], [-0.13, 10.15, 21.63], [0.92, 7.22, 21.77], [-0.04, 1.78, 30.82], [-4.64, 7.29, 30.65], [-3.72, 8.67, 28.48], [4.56, 8.66, 28.48], [-0.04, 1.78, 26.21], [-4.64, 7.29, 26.21], [-3.73, 8.7, 23.84], [4.57, 8.78, 23.92], [-0.17, 1.97, 21.56], [-4.48, 6.84, 21.62], [-1.88, 7.29, 30.82], [-0.96, 4.53, 30.65], [-0.04, 5.91, 28.48], [-2.8, 5.91, 28.48], [-1.88, 7.29, 26.21], [-0.96, 4.53, 26.21], [-0.08, 5.88, 23.97], [-2.82, 5.9, 23.84], [-1.85, 7.56, 21.71], [-1.09, 4.87, 21.49], [1.8, 12.8, 30.82], [2.72, 10.04, 30.65], [-1.88, 3.16, 28.48], [0.88, 11.42, 28.48], [1.8, 12.8, 26.21], [2.72, 10.04, 26.21], [-1.88, 3.2, 23.88], [0.91, 11.38, 23.9], [1.86, 12.51, 21.45], [2.66, 9.85, 21.66]], "largest_force_eV_per_A": 0.014}, "run_times": ["structure search with the learned potential PET-MAD and D3 (132 atoms): 110 s on 16 vCPUs (AMD EPYC).", "r²SCAN+rVV10 relaxation of a slab in our DFT code, 3 runs (60 to 132 atoms): 53 to 511 s each on 16 vCPUs (AMD EPYC, Intel Xeon).", "r²SCAN+rVV10 single point of a slab in our DFT code, 3 runs (60 to 132 atoms): 48 to 300 s each on 16 vCPUs (AMD EPYC, Intel Xeon)."]}